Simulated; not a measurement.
{"formula": "La4AsNSe2", "space_group": "P2/m", "property": "Bader charges", "method": {"name": "r²SCAN+rVV10, with Bader's analysis of the density", "program": "our DFT code", "known_error": "In our tests on over 100 crystals, our DFT code's and VASP's mean charges of an element differed by 0.01 e in the median, and by about 0.3 e at most, in perchlorates, where our DFT code's match a calculation with all the electrons."}, "notes": ["Sites are numbered by element in the order of the structure's list, and are given only where an element's atoms differ by 0.05 e or more.", "A Bader charge is not an oxidation state: in a salt it's usually smaller, and in an alloy it also counts how the atoms share the space.", "Our own script averages the atoms' charges, and gives any maximum of the density on a bond between two like atoms of a non-metal or metalloid to those atoms.", "Electrons between the atoms, as in an electride, count as an atom's unless the density has a maximum there."], "values": {"mean_charges_e": {"La": 1.61, "As": -1.76, "N": -1.87, "Se": -1.4}, "charges_of_unlike_sites_e": {"La1": 1.64, "La2": 1.58}, "mean_basin_volumes_Å3": {"La": 22.6, "As": 31.8, "N": 19.7, "Se": 32.8}}, "structure": {"cell": {"a": 7.2, "b": 4.139, "c": 7.368, "beta": 108.9}, "sites": [["La", "2m", 0.2819, 0, 0.7862], ["La", "2n", 0.2667, 0.5, 0.2249], ["As", "1a", 0, 0, 0], ["N", "1e", 0.5, 0.5, 0], ["Se", "1f", 0, 0.5, 0.5], ["Se", "1g", 0.5, 0, 0.5]], "relaxed_in": "r²SCAN+rVV10", "starting_structure": "a calculated one from the Alexandria database"}, "ground_state": {"method": "r²SCAN+rVV10", "program": "our DFT code", "energy_above_hull_meV_per_atom": 89, "magnetic_order": "none"}, "run_times": {"this_property": ["Our DFT code, r²SCAN+rVV10 single point with Bader charges (8 atoms, 420 k-points): 16 s on 16 vCPUs (AMD EPYC)."]}}